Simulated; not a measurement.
{"formula": "CsAcHgS3", "space_group": "P2_1/m", "property": "relaxed structure and formation energy", "method": {"name": "r²SCAN+rVV10", "program": "dft", "known_error": "On compounds with a large volume per atom in our tests, it missed measured formation enthalpies by 0.06 eV per atom and volumes by 1.7% on average."}, "notes": ["A learned potential took the relaxation's first steps, and DFT finished it. No distortion of lower symmetry was looked for, except any that an order of spins or orbitals brings, so the crystal may be unstable against one.", "The values with spin–orbit coupling rest on a further run, with no atom moved. All the others leave it out.", "The hull is built from a list of measured and predicted phases of these elements, in the same method. Most of those were relaxed by a learned potential and then loosely by DFT, which in a few left the potential's cell as it was.", "A label such as S1 counts that element's sites, in the structure's order.", "Our list of phases has no other structure of this formula, so none was compared.", "Actinium has no stable isotope, so this crystal is radioactive.", "The gap in r²SCAN+rVV10 is typically 20 to 30% too narrow, by our tests."], "structure": {"cell": {"a": 9.429, "b": 4.409, "c": 10.045, "beta": 104.6}, "sites": [["Cs", "2e", 0.2008, 0.25, 0.2393], ["Hg", "2e", 0.0848, 0.25, 0.6195], ["Ac", "2e", 0.6675, 0.25, 0.1479], ["S", "2e", 0.1185, 0.25, 0.8719], ["S", "2e", 0.5407, 0.25, 0.8491], ["S", "2e", 0.8095, 0.25, 0.4675]], "relaxed_in": "r²SCAN+rVV10", "before_relaxation": {"source": "a calculated one from the Alexandria database", "space_group": "P2_1/m", "cell": {"a": 9.601, "b": 4.449, "c": 10.358, "beta": 105.77}, "sites": [["Cs", "2e", 0.2007, 0.25, 0.231], ["Hg", "2e", 0.0855, 0.25, 0.6179], ["Ac", "2e", 0.6645, 0.25, 0.1484], ["S", "2e", 0.125, 0.25, 0.8672], ["S", "2e", 0.5413, 0.25, 0.8556], ["S", "2e", 0.8088, 0.25, 0.4649]]}}, "values": {"formation_energy_eV_per_atom": -1.5, "energy_above_hull_meV_per_atom": 73, "cohesive_energy_eV_per_atom": 3.93, "band_gap_eV": 2.05, "gap_is_direct": true, "least_direct_gap_eV": 2.05, "density_g_per_cm3": 5.4, "volume_Å3_per_atom": 33.67, "magnetic_order": "none", "formation_energy_with_spin_orbit_eV_per_atom": -1.503, "band_gap_with_spin_orbit_eV": 2.01, "least_direct_gap_with_spin_orbit_eV": 2.01, "dimensions_of_bonding": 3, "is_polar": false, "nearest_neighbours_Å": {"Hg–S": 2.47, "Ac–S": 2.94, "Cs–S": 3.56}, "neighbours": {"Cs": "7 S at 3.56 to 3.70 Å", "Hg": "4 S (1 at 2.47 and 3 at 2.66 Å) [HgS₄ tetrahedron, angles 102 to 116°]", "Ac": "6 S at 2.94 to 3.15 Å [AcS₆ octahedron, angles 85 to 96°]", "S1": "1 Hg at 2.47 Å, 2 Ac at 3.03 Å and 3 Cs (1 at 3.57 and 2 at 3.67 Å)", "S2": "3 Ac (1 at 2.94 and 2 at 2.96 Å) and 2 Cs at 3.56 Å", "S3": "3 Hg at 2.66 Å, 1 Ac at 3.15 Å and 2 Cs at 3.70 Å"}, "shortest_distances_of_other_pairs_Å": {"Hg–Hg": 3.35, "Hg–Ac": 3.61}, "lowest_mixture_of_other_formulas": [{"formula": "Cs2Hg3S4", "space_group": "Ibam", "share_of_atoms": 0.5, "formation_energy_eV_per_atom": -0.75, "structure_is_from": "the Materials Project"}, {"formula": "Ac2S3", "space_group": "Pnma", "share_of_atoms": 0.278, "formation_energy_eV_per_atom": -2.557, "structure_is_by_analogy": true}, {"formula": "CsAcS2", "space_group": "P6_3/mmc", "share_of_atoms": 0.222, "formation_energy_eV_per_atom": -2.192, "structure_is_by_analogy": true}], "energy_above_that_mixture_meV_per_atom": 73}, "notes_on_the_results": {"notes": ["Through its 4 S, Hg shares edges with 2 Hg and 2 Ac, and corners with 2 Hg (Hg–S–Hg 112°) and 1 Ac. Through its 6 S, Ac shares edges with 2 Hg and 4 Ac, and a corner with 1 Hg. That count leaves out Cs.", "The formation energy is relative to bcc Cs, solid Hg, fcc Ac and orthorhombic S₈.", "No moments survive from a start with parallel spins.", "The band gap is direct, at Γ."]}, "run_times": {"relaxation_and_ground_state": ["The learned potential PET-MAD, first guess at the structure, which DFT may not use (12 atoms): 14 s on 4 vCPUs (AMD EPYC).", "r²SCAN+rVV10 single point, 2 runs (12 atoms): 50 s (18 k-points) and 1.7 min (30 k-points, spin-polarised) on 4 vCPUs (Intel Xeon).", "r²SCAN+rVV10 single point (12 atoms, 100 k-points): 22 s on 16 vCPUs (Intel Xeon).", "r²SCAN+rVV10 relaxation (12 atoms, 30 k-points, 8 steps): 73 s on 16 vCPUs (Intel Xeon).", "r²SCAN+rVV10 single point with band energies (12 atoms, 30 k-points, bands at 68 k-points): 21 s on 16 vCPUs (Intel Xeon).", "r²SCAN+rVV10 single point with band energies (12 atoms, 30 k-points, bands at 10 k-points): 57 s on 4 vCPUs (Intel Xeon).", "r²SCAN+rVV10+SOC single point with band energies (12 atoms, 18 k-points, bands at 12 k-points): 96 s on 16 vCPUs (Intel Xeon).", "Together these used 71 vCPU-minutes."]}}